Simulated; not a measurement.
{"material": "Y on CdS(0001)", "family": "semiconductors under one contact", "design": {"semiconductor": "CdS", "face": "(0001)", "contact": "Y"}, "name": "Y on CdS(0001)", "semiconductor": "CdS", "semiconductor_face": "(0001)", "contact": "Y", "contact_structure": "hcp", "contact_space_group": "P6_3/mmc", "spin": "none, so any magnetic order is left out", "terminating_element": null, "segregated_element": null, "method": "Periodic cells of alternating semiconductor and contact, each with two interfaces and its own orientation of the contact, which takes the strain. The learned potential PET-MAD chose each cell's endings and arrangement. Our DFT code then relaxed all but the semiconductor's middle in r²SCAN (PAW, 480 eV). A barrier joins r²SCAN's Fermi level to the bulk's HSE06 band edges through the electrostatic potential in that middle, with spin–orbit coupling in the valence edge. It is the named face's, and the interface energy is the mean of that face's and the opposite one's. The interface energy is against the bulk semiconductor and the strained contact, whose strain energy is the learned potential's, at the chemical potentials given, which are in the middle of any range that is left free, and against the pure element for any added atoms. That with no reservoir has each cell at the potentials that favour it least, of those that the two crystals allow. A relaxation has settled once its forces are under 0.12 eV/Å and the next step promises under 0.03 eV, or once they are under 0.35 eV/Å and two steps have gained under 0.03 eV.", "check_against_measurements": {"summary": "The calculated electron barriers were compared with 84 published values, for cleanly laid metals and a few silicides on 16 semiconductors, and their difference between two semiconductors under one contact was 0.42 eV off (root mean square), or 0.38 eV without two partly finished cases. Diamond, SiC, GaN and ZnO were then set aside, as their barriers had been 0.6 to 1.2 eV off in separate checks of changing the contact, and on the other eleven it was 0.30 eV off, against 0.58 eV for predicting none, with barriers that were 0.16 eV too low on average, and nearly 0.4 eV on ZnS, ZnTe and CdTe. The difference between two contacts on one III–V crystal was worse than predicting none, and so was that between two nitrides or other such compounds on Si or Ge. On Ge, counting a later comparison, six of the seven contacts that were calculated under 0.35 eV measure 0.49 to 0.60. The ordered alloys, InAs, GaSb, AlSb, AlP, BP, BAs, BeTe, CdSe, the polar faces of CdS, compound contacts on any of these but Si and Ge, hole barriers, interface energies and the effect of changing the face are unchecked.", "properties": {"electron barrier": {"bar": "missed, with an error in a change of 0.42 eV, against a bar of 0.40 and 1.50 for predicting no change, once two partly finished cases are counted", "least_change_taken_as_resolved": "0.45 eV"}}, "failed": {"a barrier's change between two contacts on one III–V crystal": "an error in a change of 0.22 eV, against a bar of 0.40 and 0.17 for predicting no change", "a barrier's change between two nitrides or other such compounds on Si or Ge": "an error in a change of 0.36 eV, against a bar of 0.40 and 0.26 for predicting no change"}}, "notes": ["on this polar face the barrier is rough, as the potential's slope in the semiconductor's middle is followed in a straight line to the face", "every interface is clean and at 0 K; the search lets the outer 3 to 4 Å of each crystal mix, which for a reactive metal can take up most or all of the contact, as that may be only 11 Å thick", "the search is short and can miss the lowest arrangement, and the barriers have no image lowering or band bending", "the k-mesh is shifted to leave out the zone's centre, so states at a band's very edge aren't sampled; a negative barrier means that the Fermi level lies in the band, and its size is rough", "VASP supplied the band edges' small steps from the k-mesh to the true extrema, and the spin–orbit shift", "the search could add or remove outer atoms, so the element that meets the contact needn't be the one that usually ends this face"], "caution": "Some of these results are doubtful; see the notes after them.", "electron_barrier_eV": -0.35, "hole_barrier_eV": 2.51, "hse06_band_gap_eV": 2.16, "interface_energy_J_per_m2": -4.68, "interface_energy_with_no_reservoir_J_per_m2": -3.82, "values_are": "means over the cells", "cells_without_a_result": 0, "barrier_standard_error_eV": 0.14, "barrier_standard_error_is": "from the 0.14 eV by which such a contact's cells usually scatter", "chemical_potentials_against_the_elements_eV": {"Cd": -0.81, "S": -0.81, "Y": 0.0}, "cells": [{"contact_face": "(0001)", "contact_strains_percent": [-2.0, -2.0], "area_angstrom2": 45.2, "formula": "Cd21S27Y23", "electron_barrier_eV": -0.35, "hole_barrier_eV": 2.51, "interface_energy_J_per_m2": -4.68, "rough_electron_barrier_at_the_opposite_face_eV": 0.3, "depth_of_the_deepest_atom_whose_bonding_differs_from_the_bulks_angstrom": 4.2, "k_mesh": [4, 4, 1], "largest_force_eV_per_angstrom": 0.075, "relaxation_settled": true, "thickest_mixed_layer_angstrom": 4.5, "contact_atoms": 23, "contact_atoms_over_3.6_angstrom_from_the_semiconductors": 9, "structure_from_the_learned_potential": {"lattice_angstrom": [[0.0, 7.223, 0.0], [-6.256, -3.612, 0.0], [-1.761, 0.529, 41.851]], "species": ["Y", "Y", "Y", "Y", "S", "S", "S", "S", "Y", "Y", "Y", "S", "Cd", "Cd", "Cd", "S", "S", "S", "Cd", "Cd", "Cd", "S", "S", "S", "Cd", "Cd", "Cd", "S", "S", "S", "Cd", "Cd", "Cd", "S", "S", "S", "Cd", "Cd", "Cd", "S", "S", "S", "Cd", "Cd", "Cd", "S", "S", "Cd", "Cd", "Cd", "Y", "S", "S", "S", "Y", "Y", "Y", "S", "S", "Y", "Y", "Y", "Y", "Y", "Y", "Y", "Y", "Y", "Y", "Y", "Y"], "cartesian_positions_angstrom": [[-5.553, 1.459, -17.158], [-2.41, -0.364, -17.134], [-2.423, 3.248, -17.134], [-5.565, -2.171, -17.116], [-4.509, -0.329, -15.392], [-1.336, 5.071, -15.389], [-4.554, 3.244, -15.381], [-1.389, 1.411, -15.361], [-3.423, 5.033, -13.822], [-0.323, 3.229, -13.651], [-3.504, 1.502, -13.628], [-5.697, 1.554, -12.1], [-6.182, -3.003, -11.68], [-2.38, 3.509, -11.261], [-3.969, -0.579, -11.227], [-0.011, 0.035, -9.045], [-2.101, 3.61, -8.792], [-4.163, -0.017, -8.783], [-4.265, 2.437, -8.056], [-2.014, 6.064, -8.036], [-0.002, 2.342, -8.028], [-6.256, -1.204, -5.5], [-2.085, 6.019, -5.5], [-4.17, 2.408, -5.5], [-4.17, 0.0, -4.666], [0.0, 0.0, -4.666], [-2.085, 3.612, -4.666], [-4.17, 0.0, -2.112], [0.0, 0.0, -2.112], [-2.085, 3.612, -2.112], [-6.256, -1.204, -1.277], [-2.085, 6.019, -1.277], [-4.17, 2.408, -1.277], [-6.256, -1.204, 1.277], [-2.085, 6.019, 1.277], [-4.17, 2.408, 1.277], [-4.17, 0.0, 2.112], [0.0, 0.0, 2.112], [-2.085, 3.612, 2.112], [-4.17, 0.0, 4.666], [0.0, 0.0, 4.666], [-2.085, 3.612, 4.666], [-6.256, -1.204, 5.5], [-2.085, 6.019, 5.5], [-4.17, 2.408, 5.5], [-2.981, -1.735, 7.876], [-3.242, 1.873, 7.892], [-1.211, 3.601, 8.109], [-5.514, -2.129, 8.278], [-5.692, 2.252, 8.499], [-2.114, 0.145, 9.496], [-4.092, -0.97, 11.229], [-2.09, 2.443, 11.271], [-0.123, 6.201, 11.33], [-6.218, -2.188, 12.627], [-2.1, 4.88, 12.644], [-4.253, 1.364, 12.65], [-4.192, 3.77, 14.089], [-2.105, 0.151, 14.108], [-0.016, 0.032, 15.935], [-3.031, 2.027, 15.939], [-3.249, -1.586, 15.943], [-0.012, 3.772, 16.005], [-1.091, 5.568, 18.823], [-4.184, 3.778, 18.857], [-1.019, 1.954, 18.82], [-4.181, 0.209, 18.821], [-0.013, 3.783, 21.764], [-3.132, 1.978, 21.742], [-0.017, 0.168, 21.75], [-3.146, -1.629, 21.744]]}, "structure_relaxed_in_r2scan": {"lattice_angstrom": [[0.0, 7.223, 0.0], [-6.256, -3.612, 0.0], [-1.751, 0.554, 41.839]], "species": ["Y", "Y", "Y", "Y", "S", "S", "S", "S", "Y", "Y", "Y", "S", "Cd", "Cd", "Cd", "S", "S", "S", "Cd", "Cd", "Cd", "S", "S", "S", "Cd", "Cd", "Cd", "S", "S", "S", "Cd", "Cd", "Cd", "S", "S", "S", "Cd", "Cd", "Cd", "S", "S", "S", "Cd", "Cd", "Cd", "S", "S", "Cd", "Cd", "Cd", "Y", "S", "S", "S", "Y", "Y", "Y", "S", "S", "Y", "Y", "Y", "Y", "Y", "Y", "Y", "Y", "Y", "Y", "Y", "Y"], "cartesian_positions_angstrom": [[-5.518, 1.456, -17.136], [-2.398, -0.34, -17.132], [-2.396, 3.264, -17.154], [-5.533, -2.162, -17.126], [-4.483, -0.332, -15.404], [-1.318, 5.106, -15.398], [-4.54, 3.252, -15.403], [-1.347, 1.429, -15.375], [-3.425, 5.032, -13.879], [-0.304, 3.276, -13.734], [-3.471, 1.506, -13.726], [-5.618, 1.577, -12.088], [-6.279, -3.024, -11.674], [-2.355, 3.534, -11.284], [-4.075, -0.602, -11.263], [-0.022, 0.019, -9.022], [-2.106, 3.604, -8.797], [-4.185, -0.031, -8.796], [-4.26, 2.421, -8.07], [-2.041, 6.057, -8.048], [-0.014, 2.337, -8.033], [-6.256, -1.204, -5.5], [-2.085, 6.019, -5.5], [-4.17, 2.408, -5.5], [-4.17, 0.0, -4.666], [0.0, 0.0, -4.666], [-2.085, 3.612, -4.666], [-4.17, 0.0, -2.112], [0.0, 0.0, -2.112], [-2.085, 3.612, -2.112], [-6.256, -1.204, -1.277], [-2.085, 6.019, -1.277], [-4.17, 2.408, -1.277], [-6.256, -1.204, 1.277], [-2.085, 6.019, 1.277], [-4.17, 2.408, 1.277], [-4.17, 0.0, 2.112], [0.0, 0.0, 2.112], [-2.085, 3.612, 2.112], [-4.17, 0.0, 4.666], [0.0, 0.0, 4.666], [-2.085, 3.612, 4.666], [-6.256, -1.204, 5.5], [-2.085, 6.019, 5.5], [-4.17, 2.408, 5.5], [-2.992, -1.745, 7.855], [-3.282, 1.834, 7.908], [-1.278, 3.58, 8.036], [-5.532, -2.031, 8.311], [-5.687, 2.356, 8.576], [-2.14, 0.104, 9.572], [-4.077, -1.004, 11.246], [-2.103, 2.432, 11.293], [-0.125, 6.145, 11.345], [-6.212, -2.243, 12.599], [-2.121, 4.851, 12.651], [-4.238, 1.345, 12.664], [-4.202, 3.758, 14.094], [-2.106, 0.13, 14.084], [-0.015, -0.017, 15.919], [-2.984, 2.049, 15.914], [-3.303, -1.576, 15.925], [-0.016, 3.772, 16.049], [-1.087, 5.595, 18.846], [-4.169, 3.808, 18.891], [-1.011, 1.942, 18.846], [-4.15, 0.237, 18.85], [-0.012, 3.754, 21.703], [-3.138, 1.962, 21.73], [-0.02, 0.133, 21.735], [-3.143, -1.64, 21.707]]}}], "notes_on_the_results": {"notes": ["in cell 1 the two interfaces together are rich in the semiconductor's anions, as the search could choose among a face's endings and add atoms; a real contact with fewer to draw on could have another barrier", "at electron barriers under 0.18 eV the Fermi level is inside r²SCAN's own conduction band, whose electrons may hold the barrier up", "in its cell the two crystals have mixed, so the interface isn't abrupt: the barrier there is that of the mixed layer found, and not of the contact's own crystal and face, and the interface energy includes the heat of that reaction, as far as this thin cell and short search let it go", "the search could add or remove atoms at the chemical potentials given, as if from a reservoir, and the interface energy includes what that gained; had the two crystals been their only source, with pure elements left over, the same cells would give −3.82 J/m², or less if those elements reacted in turn", "the calculated gap is 0.2 to 0.4 eV narrower than the measured one"]}, "run_times": ["structure search with the learned potential PET-MAD, 2 runs (71 to 148 atoms): 539 to 850 s each on 16 vCPUs (AMD EPYC).", "r²SCAN relaxation in our DFT code (71 atoms): 53 s on 16 vCPUs (AMD EPYC).", "r²SCAN single point in our DFT code (71 atoms): 188 s on 16 vCPUs (AMD EPYC)."]}